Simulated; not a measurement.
{"formula": "CuAuSb2", "space_group": "Amm2", "property": "electric field gradients and quadrupole couplings", "method": {"name": "r²SCAN", "program": "dft", "known_error": "These runs use's own PAW data, which differ from the ground state's."}, "notes": ["The gradients are for atoms at rest. Vzz is the tensor's principal value of largest size. A coupling is the size of eQVzz/h, for the isotope's tabulated quadrupole moment Q (Stone, IAEA, INDC(NDS)-0833, 2021). A site's number counts its element's sites in the structure's order.", "Spin–orbit coupling is left out, which can move the gradients at and beside Au and Sb. In our tests it moved some heavy elements' by next to nothing, and Bi's in Bi₂Se₃ by over half."], "caution": "Some of these results are doubtful; see the notes after them.", "structure": {"cell": {"a": 4.622, "b": 4.955, "c": 8.118}, "sites": [["Cu", "2a", 0, 0, 0], ["Au", "2b", 0.5, 0, 0.1648], ["Sb", "2a", 0, 0, 0.3541], ["Sb", "2b", 0.5, 0, 0.827]], "relaxed_in": "r²SCAN", "starting_structure": "a calculated one from the Alexandria database"}, "values": {"sites": {"Cu": {"Vzz_1e21_V_per_m2": 1.04, "asymmetry": 0.43, "isotope": "63Cu", "quadrupole_coupling_size_MHz": 5.51, "highest_NQR_line_MHz": 2.84}, "Au": {"Vzz_1e21_V_per_m2": 15.8, "asymmetry": 0.01, "Vzz_axis": "along b", "isotope": "197Au", "quadrupole_coupling_size_MHz": 209, "highest_NQR_line_MHz": 104}, "Sb1": {"Vzz_1e21_V_per_m2": -16.4, "asymmetry": 0.92, "isotope": "121Sb", "quadrupole_coupling_size_MHz": 216, "highest_NQR_line_MHz": 57.8}, "Sb2": {"Vzz_1e21_V_per_m2": -19.3, "asymmetry": 0.76, "isotope": "121Sb", "quadrupole_coupling_size_MHz": 253, "highest_NQR_line_MHz": 69.8}}}, "ground_state": {"method": "r²SCAN", "program": "dft", "energy_above_hull_meV_per_atom": 89, "magnetic_order": "none"}, "notes_on_the_results": {"notes": ["By Löwdin's projections in the DFT code, Au's d orbitals hold 9.63 electrons, and dxy + dx²−y² − (dxz + dyz)/2 − dz² is −0.03, with z along the axis of Vzz. These counts move charge from anions to cations, so they compare only between sites with like neighbours, and to about 0.03 electron. A positive imbalance makes Vzz more positive, but uneven p orbitals, which aren't counted, often outweigh it.", "The gradient at Au is less sure than the known error says. Those of linear gold(I) were 11 to 38% too small, and those of square-planar gold(III) up to 1.9 mm/s off, most of all where the measured one is near zero.", "At Cu, Sb1 and Sb2, a coarser mesh of k-points may change the gradient by up to a quarter, or by 0.04 × 10²¹ V/m² where it is small.", "Where the asymmetry is near 1, Vzz's sign and axis say little."]}, "run_times": {"this_property": ["r²SCAN single point with electric field gradients (4 atoms, 10,800 k-points): 64 s on 16 vCPUs (Intel Xeon).", "r²SCAN single point with electric field gradients on a coarser k-mesh as a check (4 atoms, 4,400 k-points): 2.3 min on 4 vCPUs (Intel Xeon).", "r²SCAN single point (4 atoms, 2,352 k-points): 1.7 min on 4 vCPUs (Intel Xeon).", "Together these used 33 vCPU-minutes."]}}